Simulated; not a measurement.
{"formula": "Na3LaNd2Se6", "space_group": "C2/m", "property": "band gap", "method": {"name": "HSE06, without phonons or spin–orbit coupling", "program": "our DFT code", "known_error": "In our tests on six semiconductors with 4f electrons in the core, HSE06's gap was narrower than the measured one, mostly an edge of absorption, by 0.35 eV on average and by up to 0.6."}, "notes": ["HSE06's band edges were sought on its k-mesh, at points where the ground state's bands lie at or near their edges, and where its own levels pointed to a narrower gap. So a place that symmetry doesn't fix is usually taken from those bands, and is only rough.", "Real 4f levels can lie within the gap, and absorb light below it.", "Coordinates of k are in the reciprocal axes of the conventional cell.", "The remaining notes are on the crystal's structure and ground state.", "Nd is calculated as trivalent, with its 4f electrons held in the core, so their moment and levels are left out. Its PAW file is pslibrary's, regenerated with an added f projector that was set by agreement with VASP."], "structure": {"cell": {"a": 7.415, "b": 12.846, "c": 7.297, "beta": 109.8}, "sites": [["Na", "2a", 0, 0, 0], ["Na", "4g", 0, 0.3336, 0], ["La", "2d", 0, 0.5, 0.5], ["Nd", "4h", 0, 0.1667, 0.5], ["Se", "4i", 0.2431, 0, 0.7415], ["Se", "8j", 0.249, 0.3313, 0.7409]], "relaxed_in": "r²SCAN+rVV10", "starting_structure": "a calculated one from the Alexandria database"}, "values": {"band_gap_eV": 2.61, "gap_type": "indirect", "valence_top_at": "near k = (0, 0.33, 0)", "conduction_bottom_at": "zone-boundary point k = (0, 1, 0)", "least_direct_gap_eV": 2.97, "least_direct_gap_at": "zone-boundary point k = (0.5, 0.5, −0.5)"}, "ground_state": {"method": "r²SCAN+rVV10", "program": "our DFT code", "energy_above_hull_meV_per_atom": 0, "band_gap_eV": 2.19, "magnetic_order_without_4f_moments": "none"}, "run_times": {"this_property": ["Our DFT code, HSE06 single point with band energies (12 atoms, 30 k-points, bands at 6 k-points): 3.1 min on 16 vCPUs (Intel Xeon)."]}}